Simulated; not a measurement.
{"formula": "RuS2", "space_group": "Pa-3", "property": "relaxed structure and formation energy", "method": {"name": "r²SCAN", "program": "our DFT code", "known_error": "On compounds other than oxides and halides in our tests, it missed measured formation enthalpies by 0.06 eV per atom and volumes by 1.6% on average. Its competing phases and elements may have used any of our builds. Put on one zero, their energies agreed within 0.13 meV per atom in nine of ten, but about one magnetic run in fifty ended in another state."}, "notes": ["A learned potential took the relaxation's first steps, and DFT finished it. No distortion of lower symmetry was looked for, except any that an order of spins or orbitals brings, so the crystal may be unstable against one.", "The hull is built from a list of measured and predicted phases of these elements, in the same method. Most of those were relaxed by a learned potential and then loosely by DFT, which in a few left the potential's cell as it was.", "In our tests the cohesive energies of 22 transition metals missed by 0.4 eV per atom on average, and a compound carries its elements' errors in proportion.", "The formation energy is relative to hcp Ru and orthorhombic S₈."], "structure": {"cell": {"a": 5.632}, "sites": [["Ru", "4a", 0, 0, 0], ["S", "8c", 0.3879, 0.3879, 0.3879]], "relaxed_in": "r²SCAN", "before_relaxation": {"source": "a measured one from the Crystallography Open Database", "space_group": "Pa-3", "cell": {"a": 5.611}, "sites": [["Ru", "4a", 0, 0, 0], ["S", "8c", 0.3883, 0.3883, 0.3883]]}}, "values": {"formation_energy_eV_per_atom": -0.703, "energy_above_hull_meV_per_atom": 0, "cohesive_energy_eV_per_atom": 4.77, "band_gap_eV": 0.88, "gap_is_direct": false, "least_direct_gap_eV": 1.15, "density_g_per_cm3": 6.14, "volume_Å3_per_atom": 14.89, "magnetic_order": "none", "dimensions_of_bonding": 3, "is_polar": false, "nearest_neighbours_Å": {"S–S": 2.19, "Ru–S": 2.36}, "neighbours": {"Ru": "6 S at 2.36 Å [RuS₆ octahedron, angles 86 to 94°]", "S": "1 S at 2.19 Å and 3 Ru at 2.36 Å"}, "shortest_distances_of_other_pairs_Å": {"Ru–Ru": 3.98}, "lowest_mixture_of_other_formulas": [{"formula": "RuS", "space_group": "P4/nmm", "share_of_atoms": 0.667, "formation_energy_eV_per_atom": -0.435, "structure_is_by_analogy": true}, {"formula": "S", "share_of_atoms": 0.333}], "energy_above_that_mixture_meV_per_atom": -413}, "measured": ["Measured at an unlisted temperature: a = 5.611 Å (Lutz et al., Acta Crystallographica C, 1990; COD 9016356). The relaxed volume is 1.1% larger. In the measured cell, the relaxed fractional coordinates put every atom within 0.01 Å of its measured place.", "The measured enthalpy of formation is −0.711 eV per atom, taken here to be of the form with space group Pa-3 (quoted by Tiwari et al., arXiv:2101.04767, 2021).", "The measured band gap is about 1.3 eV, at an unstated temperature, by an optical measurement, on a single crystal, taken here to be of the form with space group Pa-3 (Bichsel et al., Journal of Physics C Solid State Physics, 1984).", "The measured hardness is 18.5 GPa, a mean Vickers hardness, under 0.98 N, by microindentation, on grains of the natural mineral (Young, thesis, 1961).", "The measured heat capacity is 20.27 J/(K·mol of atoms), at 298.15 K, by adiabatic calorimetry (Tyurin et al., Inorganic Materials, 2023).", "The measured standard entropy is 18.68 J/(K·mol of atoms), at 298.15 K, by adiabatic calorimetry (Tyurin et al., Inorganic Materials, 2023).", "The measured electron mobility is 310 cm²/(V s), at room temperature, by the Hall effect, on a single crystal (Bichsel et al., Journal of Physics C Solid State Physics, 1984).", "A measured enthalpy of formation is usually for about 298 K, and from the elements in their standard states. It includes zero-point motion and the heat that the compound and its elements take up from 0 K, which a calculated formation energy leaves out.", "A measured gap includes the effects of vibrations and of spin–orbit coupling, which usually narrow it, and an optical one is lower again by the exciton's binding. Where the gap is indirect, a value that isn't said to be direct or indirect may be the lowest direct gap.", "Measured: band gap 1.4 eV.", "Measured: band gap 1.4 eV (laurite, approximate value).", "Measured: cohesive energy 4.88 eV per atom.", "Measured: cohesive energy 4.87 eV per atom (heats of formation).", "Measured: density 6.22 g/cm³ (laurite, from X-ray cell).", "Measured: density 6.23 g/cm³ (pyrite).", "Measured: density 6.14 g/cm³ (C2 type).", "Measured: formation enthalpy -206 kJ/mol (298 K).", "Measured: formation enthalpy -0.711 eV/atom (298 K).", "Measured: smallest direct gap 1.85 eV.", "Measured: volume 14.72 Å³/atom (diffraction)."], "notes_on_the_results": {"notes": ["Through its 6 S, Ru shares corners with 12 Ru (Ru–S–Ru 115°).", "An estimate puts this formula's other structure higher. It rests on a stored DFT result in ABINIT's r²SCAN, shifted by a fit to the scale of our DFT code's r²SCAN. Only the shift depends on a structure that a learned potential relaxed. The nearest is in space group Pnnm, and is estimated to lie about 35 meV per atom higher.", "The relaxed crystal is itself among the listed phases, one from the Materials Project, and the Materials Project or the COD lists a sample in its space group.", "No moments survive from a start with parallel spins.", "The band gap is indirect, from a point near k = (0.45, 0, 0) to Γ. The least direct gap lies at Γ. Here k is in the reciprocal axes of the conventional cell.", "At its size, the gap in r²SCAN is typically 20 to 40% too narrow, by our tests, and can be under half the real one."]}, "run_times": {"relaxation_and_ground_state": ["Our DFT code, r²SCAN single point, 3 runs (12 atoms): from 6 s (54 k-points, spin-polarised) to 7 s (250 k-points) on 4 vCPUs (AMD EPYC), summing to 20 s.", "Our DFT code, r²SCAN relaxation (12 atoms, 5×5×5 k-mesh, 5 steps): 8 s on 4 vCPUs (AMD EPYC).", "Our DFT code, r²SCAN single point with band energies, 3 runs (12 atoms, 128 k-points): from 6 s (bands at 7 k-points) to 12 s (bands at 59 k-points) on 4 vCPUs (AMD EPYC), summing to 26 s.", "Together these used 3.6 vCPU-minutes."]}}